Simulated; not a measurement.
{"formula": "FeGeAsO", "space_group": "Pmc2_1", "property": "magnetic moments under pressure", "method": {"name": "r²SCAN, from cells of slightly less and more volume with the shape and atoms relaxed, at 0 K", "program": "dft", "known_error": "In our tests of r²SCAN on three strongly magnetic metals, the net moment's fall with pressure was within 12% of the measured one in two of them, but three times too small in YFe₂, and in 29 crystals whose d ln m/d ln V was 1 or more, another meta-GGA found no magnetic order in half, and typically differed by a factor of two in the rest."}, "notes": ["The remaining notes are on the crystal's structure and ground state.", "r²SCAN can give a metal moments that are too large, or that the real one lacks, and can choose the wrong order."], "caution": "Some of these results are doubtful; see the notes after them.", "values": {"log_moment_slope_with_log_volume": 0.47, "hydrostatic_bulk_modulus_GPa": 69.6}, "structure": {"cell": {"a": 3.892, "b": 5.976, "c": 5.807}, "sites": [["Fe", "2a", 0, 0.1368, 0], ["Ge", "2b", 0.5, 0.2805, 0.3945], ["As", "2b", 0.5, 0.3018, 0.8279], ["O", "2a", 0, 0.169, 0.344]], "relaxed_in": "r²SCAN", "starting_structure": "a calculated one from the Open Quantum Materials Database"}, "ground_state": {"method": "r²SCAN", "program": "dft", "energy_above_hull_meV_per_atom": 398, "magnetic_order": "antiferromagnetic"}, "notes_on_the_results": {"notes": ["With 2% less and more volume (steps of 0.02 in ln V), and the shape and atoms relaxed, in the same magnetic order, the pressure changes by +1.45 and −1.33 GPa, which is a bulk modulus of 69.6 GPa. Each 1% of volume changes a by 0.29%, b by 0.51% and c by 0.20%.", "The integral of the spin density's size, which is 0.90 μB per atom, changes by −0.94% when squeezed and by +0.92% when stretched, so d ln m/d ln V is 0.47.", "Its elastic constants didn't settle whether the structure is mechanically stable, and these results are for it with its symmetry kept.", "The remaining notes are on the crystal's structure and ground state.", "Started from a learned potential's guess instead, DFT relaxes the crystal into another form, with space group Pmc2_1 and 16.50 Å³ per atom, which is 16 meV per atom lower, and which the energy above the hull doesn't count."]}, "run_times": {"this_property": ["r²SCAN relaxation in a fixed cell, 6 runs (16 atoms, 350 k-points, spin-polarised): from 46 s to 2.1 min (both of those: 5 steps) on 16 vCPUs, summing to 7.3 min."]}}